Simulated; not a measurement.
{"formula": "C13SbN2H11Br2", "space_group": "Cm", "property": "relaxed structure and formation energy", "method": {"name": "r²SCAN+rVV10", "program": "dft", "known_error": "On molecular and organic crystals with hydrogen in our tests, none with a Hubbard U, it put 14 formation energies 0.1 eV per atom below their measured enthalpies, and made volumes 5% too small, on average. Its competing phases and elements may have used any of our builds. Put on one zero, their energies agreed within 0.13 meV per atom in nine of ten, but about one magnetic run in fifty ended in another state."}, "notes": ["A learned potential took the relaxation's first steps, and DFT finished it. No distortion of lower symmetry was looked for, except any that an order of spins or orbitals brings, so the crystal may be unstable against one.", "The values with spin–orbit coupling rest on a further run, with no atom moved. All the others leave it out.", "The hull is built from a list of measured and predicted phases of these elements, in the same method. Most of those were relaxed by a learned potential and then loosely by DFT, which in a few left the potential's cell as it was.", "The formation energy leaves out zero-point energy, which matters with so much hydrogen.", "The cohesive energy is relative to free atoms, and not to free molecules.", "An organic compound can lie far above the hull and still keep, since its bonds change only over high barriers.", "A label such as H1 counts that element's sites, in the structure's order.", "Our list of phases has no other structure of this formula, so none was compared.", "In a crystal of molecules, the gap in r²SCAN+rVV10 was typically 35 to 45% narrower than by G₀W₀ in our tests."], "structure": {"cell": {"a": 7.69, "b": 16.562, "c": 5.508, "beta": 98.53}, "sites": [["N", "4b", 0, 0.0825, 0], ["H", "2a", 0.4899, 0, 0.9885], ["H", "4b", 0.0667, 0.1909, 0.858], ["H", "4b", 0.1468, 0.4253, 0.5983], ["H", "4b", 0.2328, 0.2961, 0.4175], ["H", "4b", 0.3589, 0.054, 0.176], ["H", "4b", 0.3944, 0.2266, 0.1164], ["C", "2a", 0.3673, 0, 0.0655], ["C", "4b", 0.2205, 0.459, 0.4788], ["C", "4b", 0.3063, 0.3303, 0.2989], ["C", "4b", 0.3105, 0.4149, 0.3133], ["C", "4b", 0.3961, 0.2917, 0.1344], ["C", "4b", 0.4088, 0.4569, 0.1558], ["C", "4b", 0.4925, 0.3374, 0.9878], ["Sb", "2a", 0.1609, 0, 0.7597], ["Br", "4b", 0.3246, 0.1426, 0.6194]], "relaxed_in": "r²SCAN+rVV10", "before_relaxation": {"source": "a measured one from the Crystallography Open Database", "space_group": "Cm", "cell": {"a": 7.781, "b": 16.546, "c": 5.573, "beta": 98.45}, "sites": [["N", "4b", 0, 0.0826, 0], ["H", "2a", 0.4669, 0, 0.9914], ["H", "4b", 0.0557, 0.1898, 0.8793], ["H", "4b", 0.1603, 0.4306, 0.5829], ["H", "4b", 0.2482, 0.2992, 0.4002], ["H", "4b", 0.3519, 0.0493, 0.1564], ["H", "4b", 0.3966, 0.2341, 0.1256], ["C", "2a", 0.3606, 0, 0.0623], ["C", "4b", 0.2217, 0.4589, 0.4738], ["C", "4b", 0.3111, 0.3297, 0.2977], ["C", "4b", 0.313, 0.4144, 0.3115], ["C", "4b", 0.3991, 0.2914, 0.1377], ["C", "4b", 0.4095, 0.4565, 0.1559], ["C", "4b", 0.4938, 0.3374, 0.9901], ["Sb", "2a", 0.159, 0, 0.7616], ["Br", "4b", 0.3214, 0.1406, 0.6201]]}}, "values": {"formation_energy_eV_per_atom": -0.079, "energy_above_hull_meV_per_atom": 202, "cohesive_energy_eV_per_atom": 4.95, "band_gap_eV": 2.19, "gap_is_direct": false, "least_direct_gap_eV": 2.29, "density_g_per_cm3": 2.28, "volume_Å3_per_atom": 11.96, "magnetic_order": "none", "formation_energy_with_spin_orbit_eV_per_atom": -0.078, "band_gap_with_spin_orbit_eV": 2.17, "least_direct_gap_with_spin_orbit_eV": 2.26, "dimensions_of_bonding": 0, "is_polar": true, "nearest_neighbours_Å": {"H–C": 1.08, "N–C": 1.33, "C–C": 1.36, "C–Sb": 2.14, "H–Br": 2.66}, "neighbours": {"N": "2 C at 1.33 and 1.35 Å (119° apart) and 1 Sb at 2.37 Å", "H1, H2, H3, H4, H5 and H6": "1 C at 1.08 to 1.09 Å", "C1": "3 H at 1.09 Å and 1 Sb at 2.14 Å", "C2, C3 and C5": "1 H at 1.08 to 1.09 Å and 2 C at 1.36 to 1.42 Å (C–C–C 119 to 121°)", "C4": "3 C (1 at 1.40, 1 at 1.41 and 1 at 1.42 Å)", "C6": "1 N at 1.35 Å and 2 C at 1.41 and 1.43 Å", "C7": "1 H at 1.09 Å, 1 N at 1.33 Å and 1 C at 1.40 Å (N–C–C 122°)", "Sb": "1 C at 2.14 Å, 2 N at 2.37 Å and 2 Br at 2.84 Å", "Br": "1 H at 2.66 Å (bonded to another atom) and 1 Sb at 2.84 Å"}, "lowest_mixture_of_other_formulas": [{"formula": "C", "share_of_atoms": 0.422}, {"formula": "NH4Br", "space_group": "P-43m", "share_of_atoms": 0.414, "formation_energy_eV_per_atom": -0.6, "structure_is_from": "the Materials Project"}, {"formula": "CH4", "space_group": "I-43m", "share_of_atoms": 0.129, "formation_energy_eV_per_atom": -0.258, "structure_is_from": "the Materials Project"}, {"formula": "Sb", "share_of_atoms": 0.035}], "energy_above_that_mixture_meV_per_atom": 202}, "measured": ["Measured at 120 K: a = 7.781 Å, b = 16.546 Å, c = 5.573 Å and β = 98.45° (Benjamin et al., Organometallics, 2012; COD 4068113). The relaxed volume is 2.2% smaller. In the measured cell, the relaxed fractional coordinates put every atom but H within 0.06 Å of its measured place, and every H within 0.19 Å. A measured place of H is often rough, above all where it was found with X-rays, which hardly see H and put it too near the atom that it is bonded to.", "Measured: volume 12.23 Å³/atom (120 K, diffraction)."], "notes_on_the_results": {"notes": ["The strongest bonds, judged by their lengths, form separate C₁₃SbN₂H₁₁Br₂ groups, and the shortest contact between those is H–Br at 2.74 Å. Between atoms other than H it is C–C at 3.34 Å.", "The formation energy is relative to N₂ molecules, H₂ molecules, graphite, rhombohedral Sb and solid Br₂.", "No moments survive from a start with parallel spins.", "The band gap is indirect, from the zone-boundary point k = (0, 1, 0.5) to Γ. The least direct gap lies at a point near k = (0.14, 0.03, 0.16). Here k is in the reciprocal axes of the conventional cell."]}, "run_times": {"relaxation_and_ground_state": ["The learned potential PET-MAD, first guess at the structure, which DFT may not use (29 atoms): 16 s on 4 vCPUs (Intel Xeon).", "r²SCAN+rVV10 single point (29 atoms, 24 k-points, spin-polarised): 7 s on 16 vCPUs (AMD EPYC).", "r²SCAN+rVV10 single point (29 atoms, 20 k-points): 10 s on 4 vCPUs (AMD EPYC).", "r²SCAN+rVV10 relaxation, 2 runs (29 atoms): 16 s (120 k-points, 2 steps) and 29 s (24 k-points, 12 steps) on 16 vCPUs (Intel Xeon).", "r²SCAN+rVV10 single point with band energies, 3 runs (29 atoms, 36 k-points): from 9 s (bands at 17 k-points) to 12 s (bands at 38 k-points) on 16 vCPUs, summing to 33 s.", "r²SCAN+rVV10+SOC single point with band energies (29 atoms, 20 k-points, bands at 12 k-points): 11 s on 16 vCPUs (AMD EPYC).", "Together these used 27 vCPU-minutes."]}}